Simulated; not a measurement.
{"formula": "GaAlSb2", "space_group": "P-4m2", "property": "point defect", "of": {"defect": "C on Sb's site"}, "method": {"name": "HSE06 supercell at one k-point, with the atoms relaxed from where r²SCAN+rVV10 left them after a search in PBEsol, and corrected for its size, with r²SCAN+rVV10's changes of energy in a larger supercell of 96 atoms", "program": "VASP 6.6.1, with our DFT code for the band gap and the permittivities, and pydefect 0.10.1 for the correction", "known_error": "Only two deep acceptors' levels were checked, which were 0.06 and 0.13 eV deeper than measured; those tests had no larger supercell and no relaxation in the hybrid."}, "notes": ["Charges from +1 to −1 were calculated, in a supercell of 48 atoms whose images lie 11.5 Å apart. There, at one mean-value k-point, away from Γ, VASP relaxed 13 defect structures with PBEsol, and then, with r²SCAN+rVV10, the best at each charge that the defect held. A relaxation stops, often at its first step in the second functional, once it is predicted to gain under 4 meV more in the first or 8 meV in the second, and that gain is counted. One that runs out of steps may have up to 50 meV left. The size correction (after Kumagai and Oba) uses a static permittivity of 13.6.", "Only the nearest neighbours are listed, so longer bonds may be left out.", "A shallow level's depth isn't the hybrid's own, since the model takes its mass and permittivity from the study in r²SCAN.", "The remaining notes are on the crystal's structure and ground state.", "Without spin–orbit coupling, a narrow gap in r²SCAN+rVV10 of a compound of Sb, Te, Hg or Tl can be too wide as well as too narrow.", "With spin–orbit coupling a gap in r²SCAN+rVV10 is usually too narrow, so it needn't be nearer the real one than the gap without."], "caution": "Some of these results are doubtful; see the notes after them.", "values": {"host_band_gap_eV": 1.1, "stable_charges": [0, -1], "transition_levels": [{"charges": "0/-1", "above_valence_band_eV": 0.02, "below_conduction_band_eV": 1.08, "kind": "shallow acceptor"}]}, "structure": {"cell": {"a": 4.338, "c": 6.129}, "sites": [["Ga", "1a", 0, 0, 0], ["Al", "1c", 0.5, 0.5, 0.5], ["Sb", "2g", 0, 0.5, 0.2487]], "relaxed_in": "r²SCAN+rVV10", "starting_structure": "an ordered model of a disordered alloy, made by putting other elements into a structure from the Materials Project or the Crystallography Open Database and relaxing it with the learned potential PET-OMat"}, "ground_state": {"method": "r²SCAN+rVV10", "program": "our DFT code", "energy_above_hull_meV_per_atom": 4, "magnetic_order": "none"}, "notes_on_the_results": {"notes": ["VASP then relaxed the perfect cell and three of the defect's structures in HSE06, on the same lattice but without dispersion forces. The perfect cell's atoms moved by up to 0.01 Å, which gained 0.00 eV, and the defect's structures were given the same moves beforehand. The valence-band top is the perfect cell's highest level, moved by r²SCAN's step from its k-point to the true top, and the gap of 1.1 eV is HSE06's by our DFT code. These values leave out spin–orbit coupling, which narrows the ground state's gap by 0.21 eV.", "With r²SCAN+rVV10, VASP also relaxed the states that are stable or nearly so in a larger supercell, of 96 atoms whose images lie 15.0 Å apart, and corrected them likewise. That changed their energies by −0.08 eV at −1. HSE06 wasn't run in that cell, and its energies at those charges are given the same changes.", "As the Fermi level rises through the gap, the defect's charge goes from 0 to −1. (0/−1) is shallow: no deeper state of its hole was found, and a hydrogen-like model with a calculated band mass of 0.3 free-electron masses binds it by roughly 0.022 eV. No positive state was found to be stable in the gap.", "Counting from the valence-band top, the study from r²SCAN+rVV10's energies, in the same gap, has (0/−1) shallow, about 0.022 eV from the valence-band top by a hydrogen-like model.", "At a charge of −1, it has 2 Al at 2.04 Å and 2 Ga at 2.09 Å, where Sb had 2 Ga at 2.65 Å and 2 Al at 2.66 Å.", "In HSE06 some of the charge is in a band at a charge of 0, so that state is left out.", "The defect's own relaxation in HSE06 gained 0.02 eV at +1 and 0.01 eV at −1.", "These further numbers aren't settled. A state at a charge of 0 isn't counted, since some of the charge is in a band. If it is counted, then by HSE06's own states, at +1, 0 and −1, (0/−1) lies 0.05 eV above the valence-band top. The energy of so spread a hole depends on the cell. At its one k-point, the perfect crystal's highest filled level lies 0.16 eV below the valence-band top, and the hole gains up to 0.09 eV by exchange with itself.", "Another form of this crystal is 1 meV per atom lower, so this one may be unstable to a distortion that this supercell can't hold."]}, "run_times": {"this_property": ["Our DFT code, r²SCAN single point, 2 runs (4 atoms): 5 s (72 k-points) and 13 s (360 k-points) on 4 vCPUs.", "Our DFT code, r²SCAN single point with band energies, 5 runs (4 atoms, 245 k-points): from 7 s (bands at 7 k-points) to 17 s (bands at 100 k-points) on 4 vCPUs, summing to 53 s.", "Our DFT code, HSE06 single point with band energies (4 atoms, 108 k-points, bands at 2 k-points): 31 s on 16 vCPUs (Intel Xeon).", "Our DFT code, r²SCAN DFPT Γ-point phonons, permittivity and Born charges with their ground state (4 atoms, 245 k-points, 1,568-point k-mesh for the density and further k-points of its own for the field's response): 66 s on 16 vCPUs (Intel Xeon).", "pydefect, finite-size charge corrections, 14 runs: 2 to 3 s each on 4 vCPUs (AMD EPYC), summing to 29 s.", "Its runs, timed or not, include those on the perfect crystal, and the semilocal search for the defect's structures."]}}